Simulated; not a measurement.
{"formula": "KAsF6", "space_group": "R-3m", "property": "point defect", "of": {"defect": "Ge on As's site"}, "method": {"name": "HSE06 supercell at one k-point, with the atoms held where r²SCAN left them after a search in PBEsol, and corrected for its size", "program": "VASP 6.6.1, with our DFT code for the band gap and the permittivities, and pydefect 0.10.1 for the correction", "known_error": "Only two deep acceptors' levels were checked, which were 0.06 and 0.13 eV deeper than measured; it binds localised holes less deeply than our study in r²SCAN, by up to 2 eV in the widest gaps."}, "notes": ["Charges from +1 to −1 were calculated, in a supercell of 64 atoms whose images lie 9.8 Å apart. There, at one mean-value k-point, away from Γ, VASP relaxed ten defect structures with PBEsol, and then, with r²SCAN, the best at each charge that the defect held. A relaxation stops, often at its first step in the second functional, once it is predicted to gain under 4 meV more in the first or 8 meV in the second, and that gain is counted. One that runs out of steps may have up to 50 meV left. The size correction (after Kumagai and Oba) uses a static permittivity of 4.6 to 5.3 by axis.", "No charge more negative than −1 was calculated, so any level at which this Ge takes electrons into its own s shell is missing. Only the nearest neighbours are listed, so longer bonds may be left out.", "The remaining notes are on the crystal's structure and ground state.", "A measured crystal that otherwise matches it is reported with a distortion to a lower symmetry, which the calculated one lacks.", "The gap of a halide in r²SCAN is typically 25 to 35% too narrow, by our tests."], "caution": "Some of these results are doubtful; see the notes after them.", "structure": {"cell": {"a": 7.376, "c": 7.153}, "sites": [["K", "3a", 0, 0, 0], ["As", "3b", 0, 0, 0.5], ["F", "18h", 0.1104, 0.8896, 0.6424]], "relaxed_in": "r²SCAN", "starting_structure": "a calculated one from the Materials Project"}, "values": {"host_band_gap_eV": 7.96, "stable_charges": [0, -1], "further_charges_may_be_stable": true, "transition_levels": [{"charges": "0/-1", "above_valence_band_eV": 2.02, "below_conduction_band_eV": 5.94}]}, "ground_state": {"method": "r²SCAN", "program": "our DFT code", "energy_above_hull_meV_per_atom": 0, "magnetic_order": "none"}, "notes_on_the_results": {"notes": ["VASP then ran HSE06 on two of the defect's structures and on the perfect cell, with the atoms held. Those are the states that were stable in r²SCAN or might become so, and the hybrid hasn't tested any other charge. The valence-band top is the perfect cell's highest level, moved by r²SCAN's step from its k-point to the true top, and the gap of 8.0 eV is HSE06's by our DFT code.", "As the Fermi level rises through the gap, the defect's charge goes from 0 to −1. (0/−1) lies 2.02 eV above the valence-band top and 5.94 eV below the conduction-band bottom. No positive state was found to be stable in the gap (but no starting structure put a second hole into the first one's distortion).", "Counting from the valence-band top, the study from r²SCAN's energies, in the same gap, has (0/−1) at 3.71 eV. That study's energy at a charge of 0 isn't plain r²SCAN's, whose self-interaction tends to spread a carrier. The trapped hole's energy is taken from its orbital, as calculated in the same structure without that carrier.", "At a charge of −1, it has 6 F at 1.81 Å, where As had 6 F at 1.74 Å. At a charge of 0, with one unpaired electron and 97% of the atoms' spin on two F, it has 6 F at 1.76 to 1.92 Å, where As had 6 F at 1.74 Å.", "With self-interaction taken out, the study in r²SCAN traps a hole 3.71 eV from the valence-band top, at a charge of 0. Methods can differ by half an eV or more on such a carrier, even on one structure.", "HSE06 often makes so wide a gap too narrow, by a few tenths of an eV or, in the widest, by over 2 eV, so levels may lie further from one edge or both than is given, and one just inside the true gap may be missed.", "Another form of this crystal is 2 meV per atom lower, so this one may be unstable to a distortion that this supercell can't hold."]}, "run_times": {"this_property": ["Our DFT code, r²SCAN single point (8 atoms, 100 k-points): 7 s on 4 vCPUs (AMD EPYC).", "Our DFT code, HSE06 single point (8 atoms, 54 k-points): 8 s on 16 vCPUs (AMD EPYC).", "Our DFT code, r²SCAN single point with band energies (8 atoms, 160 k-points, bands at 4 k-points): 10 s on 4 vCPUs (AMD EPYC).", "Our DFT code, r²SCAN DFPT Γ-point phonons, permittivity and Born charges with their ground state (8 atoms, 100 k-points, further k-points of its own for the field's response): 16 s on 16 vCPUs (AMD EPYC).", "pydefect, finite-size charge corrections, 17 runs: 2 to 3 s each on 4 vCPUs (AMD EPYC), summing to 42 s.", "Its runs, timed or not, include those on the perfect crystal, and the semilocal search for the defect's structures."]}}